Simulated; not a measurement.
{"formula": "ZrAu6In", "space_group": "C2/m", "property": "orbital make-up of the electronic states", "method": {"name": "r²SCAN, with Löwdin's projections of the states", "program": "our DFT code", "known_error": "In our tests on 61 crystals, our DFT code and VASP agreed within 0.05 eV on a centre and 1 point on a share nine times in ten, but another choice of orbitals often changes a share by 10 to 60% of itself, and typically moves a centre by 0.1 eV, or by 0.3 for an early metal's d and 0.7 for a metal's p."}, "notes": ["Our DFT code projects the states on free atoms' orbitals, made orthogonal by Löwdin's method, and our own script averages over energy, so counts and shares are approximate.", "A shell's centre is the mean energy of the middle 80% of its filled states, over all its element's atoms, and its marks are the means around their 10% and 90% points. Its count includes its share of the bonds, so a formally empty shell has one too.", "Energies are from the Fermi level, and states are counted down to −12 eV, or −17 for Zr 4d, In 5s and In 5p. A shell may have gaps between its marks, so its centre is a mean and needn't be a level. Weight in a distant band can pull a mark far out, and the centre too.", "Densities of states are of both spins, and are converged to about 5%, except beside narrow peaks and in dips. Those at the Fermi level are averaged over about 0.1 eV, so beside a steep edge they take in its tail.", "The rest of the states lies in shells that aren't named, such as most elements' outer s, or in no orbital, as between the atoms. Most metals' empty p shells aren't projected on, so their neighbours' counts and shares take in part of that weight.", "These states are calculated without spin–orbit coupling, which would split Au 5d and In 5p."], "structure": {"cell": {"a": 9.257, "b": 4.248, "c": 8.279, "beta": 115.75}, "sites": [["Zr", "2a", 0, 0, 0], ["Au", "4i", 0.2462, 0, 0.3693], ["Au", "4i", 0.2545, 0, 0.8799], ["Au", "4i", 0.4987, 0, 0.7509], ["In", "2c", 0, 0, 0.5]], "relaxed_in": "r²SCAN", "starting_structure": "a calculated one from the Alexandria database"}, "values": {"filled_shells": {"Zr 4d": {"electrons_per_atom": 3.1, "centre_eV": -3.2, "lower_mark_eV": -6.8, "upper_mark_eV": -0.4}, "Au 5d": {"electrons_per_atom": 9.7, "centre_eV": -4.97, "lower_mark_eV": -6.6, "upper_mark_eV": -3.2}, "In 5s": {"electrons_per_atom": 1.4, "centre_eV": -6.19, "lower_mark_eV": -9.3, "upper_mark_eV": -1.1}, "In 5p": {"electrons_per_atom": 2.5, "centre_eV": -4.14, "lower_mark_eV": -7.7, "upper_mark_eV": -0.7}}, "states_at_the_fermi_level_per_eV_per_atom": 0.23, "mean_states_per_eV_per_atom_in_ranges_from_the_fermi_level": {"−1.5 to 0 eV": 0.36, "−0.3 to 0 eV": 0.25, "0 to 0.3 eV": 0.26, "0 to 1.5 eV": 0.5}, "shares_at_the_fermi_level_percent": {"Zr 4d": 32, "Au 5d": 18, "In 5p": 15, "In 5s": 4, "the rest": 30}, "states_at_the_fermi_level_per_eV_per_atom_of_its_element": {"Zr 4d": 0.6, "Au 5d": 0.055, "In 5s": 0.083, "In 5p": 0.28}}, "ground_state": {"method": "r²SCAN", "program": "our DFT code", "energy_above_hull_meV_per_atom": 31, "magnetic_order": "none"}, "notes_on_the_results": {"notes": ["Within 1.5 eV of the Fermi level the density of states, per eV and atom and averaged over about 0.1 eV, is highest (0.83) at the upper end of that range. Within 1.5 eV of the Fermi level it is lowest (0.22) at −0.05 eV."]}, "run_times": {"this_property": ["Our DFT code, r²SCAN single point with density of states (8 atoms, 10×10×10 k-mesh, 18×18×18 k-mesh for the density of states): 90 s on 16 vCPUs (AMD EPYC)."]}}